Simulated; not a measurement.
{"formula": "Ba2Ca2P2O", "space_group": "I4/mmm", "property": "lattice thermal conductivity", "of": {"temperature_K": 600}, "method": {"name": "the phonons' Boltzmann equation with three-phonon, four-phonon and isotope scattering, and wave-like tunnelling between branches, on forces from r²SCAN+rVV10", "program": "The DFT code, phono3py 4.13 and FourPhonon 1.3, with our own scripts for the force constants", "known_error": "In our test of r²SCAN near 300 K on 7 crystals with such strongly damped phonons, it was typically a factor of 1.4 from the measured value, and mostly too low."}, "notes": ["The crystal is taken as perfectly ordered, and any mixing of its elements on one kind of site, as in a solid solution, would usually lower the conductivity, and greatly if their masses differ widely.", "The conductivity is a mean over directions, for the perfect lattice as it is at 0 K, whether or not that survives to this temperature.", "The force constants were fitted to the forces in 98 randomly displaced supercells, with Born charges found by perturbation theory with r²SCAN.", "The strongest bonds set the cubic forces' share, which says little of a loosely held atom.", "The carriers' medians are weighted by the heat that each mode carries, and that of the free path needn't be the product of the other two. These medians follow whichever modes still carry the heat, so more scattering can raise them.", "Branches are counted from the lowest at each wavevector.", "The phonons' mesh has 1,350 wavevectors, and a listed mode's share of the heat is that of all its equivalent wavevectors together. The modes nearest Γ also stand for the longer waves that the mesh misses, so their shares, and those of the lowest frequencies, depend on the mesh. The four-phonon rates are sampled at random, so the lifetime and share of a mode that is scattered mostly that way can be far off.", "Tunnelling between branches is in the conductivity, and is left out of the shares of the heat and of the medians.", "Wavevectors q are in the reciprocal axes of the conventional cell."], "caution": "Some of these results are doubtful; see the notes after them.", "structure": {"cell": {"a": 4.629, "c": 16.609}, "sites": [["Ba", "4e", 0, 0, 0.1706], ["Ca", "4c", 0, 0.5, 0], ["P", "4e", 0, 0, 0.3759], ["O", "2a", 0, 0, 0]], "relaxed_in": "r²SCAN+rVV10", "starting_structure": "a calculated one, made by putting other elements into a structure from the Materials Project or the Crystallography Open Database and relaxing it with the learned potential PET-OMat"}, "values": {"conductivity_W_per_m_K": 2.2, "conductivity_by_axis_W_per_m_K": {"a": 2.5, "b": 2.5, "c": 1.5}, "isotopically_pure_conductivity_W_per_m_K": 2.2, "conductivity_in_100_nm_grains_W_per_m_K": 1.6, "conductivity_by_axis_within_one_100_nm_grain_W_per_m_K": {"a": 2.0, "b": 2.0, "c": 0.96}, "frequency_below_which_heat_is_carried_in_100_nm_grains_cm-1": {"50%": 60, "90%": 276}, "percent_of_heat_by_the_lowest_three_branches_in_100_nm_grains": 56, "lattice_thermal_diffusivity_mm2_per_s": 1.4, "isochoric_heat_capacity_MJ_per_m3_K": 1.6, "heat_carriers": {"median_free_path_nm": 27, "median_speed_km_per_s": 2.6, "median_lifetime_ps": 9.2, "percent_of_heat_capacity_that_carries_half_the_heat": 0.77}, "frequency_below_which_heat_is_carried_cm-1": {"50%": 47, "90%": 223}, "percent_of_heat_by_frequency_cm-1": {"0 to 50": 52, "50 to 100": 24, "100 to 150": 5, "150 to 200": 7, "200 to 250": 4, "250 to 300": 3, "300 to 350": 3, "over 350": 2}, "percent_of_heat_by_branch": {"1": 25, "2": 20, "3": 23, "4": 3, "5": 4, "6": 1, "7 to 21": 24}, "modes_that_carry_the_most_heat": [{"branch": 3, "at": "q = (1/15, 0, 0)", "equivalent_wavevectors": 4, "frequency_cm-1": 25, "speed_km_per_s": 5.1, "lifetime_ps": 28, "percent_of_heat": 4.0}, {"branch": 1, "at": "q = (1/15, 0, 0)", "equivalent_wavevectors": 4, "frequency_cm-1": 12, "speed_km_per_s": 2.6, "lifetime_ps": 110, "percent_of_heat": 3.9}, {"branch": 1, "at": "q = (1/15, 0, 1/3)", "equivalent_wavevectors": 8, "frequency_cm-1": 24, "speed_km_per_s": 3.0, "lifetime_ps": 28, "percent_of_heat": 3.0}, {"branch": 3, "at": "q = (1/15, 1/15, 1/3)", "equivalent_wavevectors": 8, "frequency_cm-1": 44, "speed_km_per_s": 4.4, "lifetime_ps": 15, "percent_of_heat": 3.0}, {"branch": 3, "at": "q = (1/15, 0, 1/3)", "equivalent_wavevectors": 8, "frequency_cm-1": 38, "speed_km_per_s": 4.4, "lifetime_ps": 12, "percent_of_heat": 2.9}, {"branch": 3, "at": "q = (2/15, 1/15, 1/3)", "equivalent_wavevectors": 16, "frequency_cm-1": 59, "speed_km_per_s": 3.8, "lifetime_ps": 10, "percent_of_heat": 2.5}, {"branch": 2, "at": "q = (0, 0, 1/3)", "equivalent_wavevectors": 2, "frequency_cm-1": 16, "speed_km_per_s": 2.4, "lifetime_ps": 98, "percent_of_heat": 2.2}, {"branch": 1, "at": "q = (0, 0, 1/3)", "equivalent_wavevectors": 2, "frequency_cm-1": 16, "speed_km_per_s": 2.4, "lifetime_ps": 98, "percent_of_heat": 2.2}], "heat_capacity_weighted_anharmonic_linewidth_percent_of_frequency": 4.9, "cubic_forces_at_classical_thermal_displacements_percent_of_harmonic": 22, "four_phonon_percent_of_heat_carrying_phonons_scattering": 16, "tunnelling_percent_of_conductivity": 9}, "ground_state": {"method": "r²SCAN+rVV10", "program": "dft", "energy_above_hull_meV_per_atom": 0, "magnetic_order": "none"}, "notes_on_the_results": {"notes": ["The conductivity would be 20% higher without four-phonon scattering, and 1% lower in the relaxation-time approximation.", "Our own correction for the longest sound waves, which phono3py's mesh samples poorly, gives 12% of the conductivity.", "The grains' walls are taken to scatter every phonon. The conductivity in grains includes 0.20 W/(m K) of tunnelling, which was calculated again with the walls' scattering added to the modes' widths. The values by axis within one grain include tunnelling.", "Tunnelling isn't calculated again for the mean values without four-phonon scattering and with one isotope of each element, but is held at 0.20 W/(m K).", "By the fitted force constants, the lowest optical mode at Γ is 73 cm⁻¹, moving the atoms mostly perpendicular to c, with 96% of its kinetic energy on Ba; and the lowest mode of the waves that double the cell, at the zone-boundary point q = (0, 0, 1), is 39 cm⁻¹, moving the atoms mostly perpendicular to c, with 53% of its kinetic energy on Ba, 25% on Ca and 18% on P. Under 40 cm⁻¹ the fit can be off by tens of cm⁻¹, and can hide a weak instability. A mode can be low because its atoms are heavy, so these shares needn't show which atom is held most loosely.", "At 600 K its phonons are strongly damped. Heat then also shifts their frequencies, which is left out, and can change the value by a third or more.", "A separate calculation of its harmonic spectrum, by frozen waves, found no imaginary mode at its own wavevectors.", "The remaining notes are on the crystal's structure and ground state.", "At its size, the gap in r²SCAN+rVV10 is typically 20 to 40% too narrow, by our tests, and can be under half the real one."]}, "run_times": {"this_property": ["Drawing of randomly displaced supercells: 1 s on 4 vCPUs (AMD EPYC).", "r²SCAN+rVV10 single point, 60 runs: from 8 s (35 atoms, 8 k-points) to 23 s (35 atoms, 3×3×3 k-mesh) on 16 vCPUs (AMD EPYC), summing to 11 min.", "r²SCAN+rVV10 single point, 42 runs: from 14 s (21 atoms, 12 k-points) to 23 s (28 atoms, 8 k-points) on 4 vCPUs (AMD EPYC), summing to 12 min.", "r²SCAN DFPT permittivity and Born charges with their ground state (7 atoms, 243 k-points, further k-points of its own for the field's response): 37 s on 16 vCPUs (AMD EPYC).", "phono3py and FourPhonon, phonon Boltzmann transport with three-phonon scattering and randomly sampled four-phonon processes, after a fit of force constants to given forces (7 atoms, 1,350 three-phonon q-points): 3.5 min on 16 vCPUs (AMD EPYC).", "Together these used 4.8 vCPU-hours."]}}